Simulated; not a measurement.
{"formula": "Hf4GeSi", "space_group": "I422", "property": "optical response and colour of a metal", "method": {"name": "r²SCAN", "program": "dft", "known_error": "In our tests on 21 metals, its reflectance near 633 nm missed the measured one by 4 percentage points in the median, but by 19 to 28 in copper, TiN and AuAl₂, and in an earlier test by 38 in VN."}, "notes": ["The spectrum is that of independent particles, without local fields or spin–orbit coupling. The free electrons' damping isn't calculated, but taken as 0.1 eV. The transitions between bands are smeared by 0.1 eV, and their lifetimes, which would smooth peaks and dips, are left out.", "A reflectance is a flat surface's at normal incidence, and the colour is that of its mirror reflection in daylight. They and ε are means over polarisations. The film is free-standing and has that mean ε, and the sunlight is AM1.5G. The sphere is far smaller than the wavelength, and a value for a range is a mean over photon energy.", "The lowest plasmon is taken as the first energy at which ε₁ rises through zero with an ε₂ under 2, or under 5 if that zero is sharp. The strongest peak of energy loss can lie far higher. Over 8 eV ε₁ often grazes zero, so the plasmon can be many eV wide, and another zero could have counted. Its energy hasn't been tested against measurement."], "structure": {"cell": {"a": 6.584, "c": 5.221}, "sites": [["Hf", "8j", 0.3442, 0.8442, 0.25], ["Ge", "2a", 0, 0, 0], ["Si", "2b", 0, 0, 0.5]], "relaxed_in": "r²SCAN", "starting_structure": "a calculated one from the Open Quantum Materials Database"}, "values": {"unscreened_plasma_energy_of_free_electrons_eV": 3.66, "least_unscreened_plasma_energy_over_polarisations_eV": 2.82, "polarisation_of_plasmon_and_onset": "along c", "lowest_plasmon_eV": 18.63, "interband_onset_eV": null, "reflectance_percent": {"450 nm": 44, "550 nm": 46, "633 nm": 47, "650 nm": 48}, "permittivity_at_633_nm": {"ε1": 4.7, "ε2": 16}, "interband_ε2": {"0.5 eV": 42, "0.75 eV": 26, "1 eV": 22, "1.25 eV": 20, "1.5 eV": 21, "2 eV": 15, "3 eV": 16, "5 eV": 9.0}, "colour_CIELAB": {"L*": 74, "a*": 0, "b*": 2, "C*": 2}, "sunlight_absorbed_by_an_opaque_piece_percent": 48, "daylight_through_a_10_nm_film_percent": 28, "width_of_hyperbolic_range_eV": 0.0, "absorption_of_a_small_sphere_in_water_um2_per_um3": {"400 to 700 nm": 13, "700 to 1350 nm": 5.4}, "mean_interband_ε2_from_800_to_2500_nm": 24}, "ground_state": {"method": "r²SCAN", "program": "dft", "energy_above_hull_meV_per_atom": 3, "magnetic_order": "none"}, "notes_on_the_results": {"notes": ["The free electrons' plasma energy is 3.66 eV (2.8 across c and 4.9 along c). The plasmon is given for light polarised along c, where the crystal conducts best. That polarisation's ε₁ first rises through zero at 2.16 eV, but with an ε₂ of 13 that is too damped to count as a plasmon. The lowest zero that is sharp, or has little loss, is the plasmon at 18.63 eV.", "Up to 8 eV, the mean ε₂ of the transitions between bands has a local peak of 12 at 6.7 eV. For light polarised along c, the ε₂ of the transitions between bands is already over 1 at 0.3 eV, the lowest energy that is looked at, so no onset is given. A clear window, in which it stays under 1 just above the plasmon, is looked for only where the plasmon lies under 5 eV.", "At 633 nm, by axis, ε is 8.0 + 17i across c and −1.8 + 13i along c. Depending on the polarisation, it reflects 46% across c and 50% along c, a contrast of 4 points.", "The absorption of a small sphere of it in water has no strong, clear peak between 0.5 and 5 eV, but rises to 48 μm² per μm³ by 5 eV. The sphere's plasmon needs ε₁ near −3.5 and a small ε₂.", "From 0.49 eV to 2.15 eV, ε₁ is negative for one polarisation and positive for another, and that is the widest of several such stretches. But to count as hyperbolic it has to be larger in size than ε₂ in both, and no such range is 0.05 eV wide. Within that stretch it comes nearest at 1.25 eV, where ε is 12 + 21i across c and −11 + 19i along c."]}, "run_times": {"this_property": ["r²SCAN single point with independent-particle optics (6 atoms, 500 k-points, 250-point k-mesh for the optics, 116 bands, k·p interpolation between the k-points): 65 s on 4 vCPUs (AMD EPYC)."]}}